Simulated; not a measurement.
{"formula": "GaCrV3Se8", "space_group": "R3m", "property": "refractive index and optical absorption", "method": {"name": "r²SCAN by independent particles, moved to HSE06's gap, without excitons, local fields, phonons or spin–orbit coupling", "program": "dft", "known_error": "We have no test on magnets, and in our tests on 54 other crystals with direct gaps over 1.2 eV, it missed the refractive index measured below the gap by 3% on average."}, "notes": ["HSE06 can open a false gap in a magnetic chalcogenide, pnictide or intermetallic compound of V, Cr, Fe, Co or Ni that is really a metal, or make a real gap far too wide: in one of our tests three times the measured one.", "The onsets share the error of HSE06's gap. In our tests on 44 magnetic insulators of 3d metals, HSE06 missed the measured gap, mostly an edge of absorption, by 0.7 eV on average, and was usually too wide.", "Coordinates of k are in the reciprocal axes of the conventional cell.", "The remaining notes are on the crystal's structure and ground state.", "r²SCAN can choose the wrong magnetic order, or give one to a crystal that really has none."], "caution": "Some of these results are doubtful; see the notes after them.", "values": {"refractive_index_at_long_wavelengths": 3.67, "electronic_permittivity": 13.4, "refractive_index_at_589_nm": 3.79, "refractive_index_at_589_nm_by_polarisation": {"across c": 4.13, "along c": 3.08}, "birefringence_at_long_wavelengths": 0.155, "birefringence_at_589_nm": 1.052, "abbe_number": null, "onset_of_direct_absorption_at_1_per_μm_eV": 0.61, "onset_above_band_gap_eV": 0.03, "onset_of_direct_absorption_at_10_per_μm_eV": 0.98, "direct_absorption_at_589_nm_per_μm": 45, "efficiency_of_an_ideal_solar_cell_0.5_μm_thick_by_direct_absorption_percent": 17.5}, "structure": {"cell": {"a": 7.292, "c": 18.063}, "sites": [["Ga", "3a", 0, 0, 0], ["Cr", "3a", 0, 0, 0.3761], ["V", "9b", 0.1896, 0.8104, 0.2012], ["Se", "3a", 0, 0, 0.1347], ["Se", "3a", 0, 0, 0.6253], ["Se", "9b", 0.1641, 0.8359, 0.4531], ["Se", "9b", 0.178, 0.822, 0.9501]], "relaxed_in": "r²SCAN", "starting_structure": "a calculated one from the Alexandria database"}, "ground_state": {"method": "r²SCAN", "program": "dft", "energy_above_hull_meV_per_atom": 0, "magnetic_order": "ferromagnetic"}, "notes_on_the_results": {"notes": ["Every transition is moved up by 0.35 eV, which makes the least direct gap 0.59 eV, as in HSE06. That is also its band gap, to within 0.02 eV.", "The transition across r²SCAN's least direct gap, at the zone-boundary point k = (0, 0, 1.5), is weak: its Kane energy 2|p|²/m is 0.03 eV, as a mean over polarisations (0.04 across c and 0.00 along c). That is summed over the 2 transitions within about 0.03 eV of the lowest. The first transition at that point whose mean Kane energy is 1 eV or more lies 1.50 eV higher.", "Some polarisation reaches 1 per μm at 0.60 eV, and at 0.83 eV all of them do, a spread of 0.23 eV. By axis, it is first reached at 0.60 eV across c and 0.83 eV along c.", "Up to 8 eV, the mean ε₂, smoothed, has peaks of 6.1 at 1.0 eV, 7.1 at 1.5 eV, 9.2 at 2.1 eV and 12 at 3.3 eV.", "Light of 589 nm lies above the direct gap, so the index there is the real part of a complex one, which we haven't tested and which can change fast with the wavelength. The mean index doesn't rise from 656 nm to 486, where it is 3.46 and 3.27, so it has no Abbe number.", "Sunlight (AM1.5G) offers 63.5 mA/cm² above the band gap of 0.58 eV, of which a film 500 nm thick on a mirror, with no reflection at its front, absorbs 61.5. With only the radiative loss of a perfect absorber with that gap, a film's efficiency would be 17.5%. That is as uncertain as the absorption near the edge.", "The shift exceeds the gap that it corrects, so the strength of the absorption near the edge is uncertain. Where that absorption is strong, the index is uncertain too, even at long wavelengths. In a magnet one shift for all transitions is crude, and those within an ion's own shell, which colour many such crystals, are missing.", "The remaining notes are on the crystal's structure and ground state.", "Calculated moments can open a gap as narrow as this crystal's in one that is really a metal, as r²SCAN's do in TaSe₂, though a real gap may also be wider."]}, "run_times": {"this_property": ["HSE06 single point with band energies, 4 runs (13 atoms, 3×3×3 k-mesh, spin-polarised): from 94 s (bands at 6 k-points) to 1.8 min (bands at 7 k-points) on 16 vCPUs (AMD EPYC), summing to 6.7 min.", "PBEsol+U single point, 6 runs (13 atoms, 2×2×2 k-mesh, spin-polarised): 8 to 20 s each on 4 vCPUs (AMD EPYC), summing to 77 s.", "PBEsol+U search for the lowest filling of the orbitals (13 atoms, 2×2×2 k-mesh, spin-polarised, light settings): 73 s on 4 vCPUs (AMD EPYC).", "PBEsol+U single point, 2 runs (13 atoms, 2×2×2 k-mesh, spin-polarised): 16 to 17 s each on 4 vCPUs (AMD EPYC).", "HSE06 single point with band energies (13 atoms, 3×3×3 k-mesh, bands at 5 k-points, spin-polarised): 3.8 min on 16 vCPUs (AMD EPYC).", "r²SCAN single point with independent-particle optics, 2 runs (13 atoms, 200 k-points, spin-polarised): 53 s (1 k-point for the optics, 37 empty bands) and 31 min (73 empty bands) on 16 vCPUs (AMD EPYC).", "Together these used 12 vCPU-hours."]}}